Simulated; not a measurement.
{"formula": "TaWCo6", "space_group": "P-6m2", "property": "magnetic moments under pressure", "method": {"name": "r²SCAN, from cells of slightly less and more volume with the shape and atoms relaxed, at 0 K", "program": "dft", "known_error": "In our tests of r²SCAN on three strongly magnetic metals, the net moment's fall with pressure was within 12% of the measured one in two of them, but three times too small in YFe₂, and in 29 crystals whose d ln m/d ln V was 1 or more, another meta-GGA found no magnetic order in half, and typically differed by a factor of two in the rest."}, "notes": ["The values leave out spin–orbit coupling.", "The remaining notes are on the crystal's structure and ground state.", "r²SCAN puts the magnetic metals Cr, Fe and Co too low in energy beside many of their compounds, so one that has been made can seem unstable, most of all where that element is among its competing phases.", "r²SCAN can give a metal moments that are too large, or that the real one lacks, and can choose the wrong order."], "caution": "The crystal's structure or ground state is in some doubt; see the notes after the results.", "values": {"log_moment_slope_with_log_volume": 2.99, "hydrostatic_bulk_modulus_GPa": 229}, "structure": {"cell": {"a": 5.099, "c": 4.169}, "sites": [["Ta", "1a", 0, 0, 0], ["W", "1d", "1/3", "2/3", 0.5], ["Co", "3j", 0.5039, 0.4961, 0], ["Co", "3k", 0.8262, 0.1738, 0.5]], "relaxed_in": "r²SCAN", "starting_structure": "a calculated one, made by putting other elements into a structure from the Materials Project or the Crystallography Open Database and relaxing it with the learned potential PET-OMat"}, "ground_state": {"method": "r²SCAN", "program": "dft", "energy_above_hull_meV_per_atom": 56, "magnetic_order": "antiferromagnetic", "kind_of_order_is_decided_in_this_method": false}, "notes_on_the_results": {"notes": ["With 2% less and more volume (steps of 0.02 in ln V), and the shape and atoms relaxed, in the same magnetic order, the pressure changes by +4.79 and −4.38 GPa, which is a bulk modulus of 229 GPa. Each 1% of volume changes a by 0.32% and c by 0.36%.", "The integral of the spin density's size, which is 0.98 μB per atom, changes by −6.17% when squeezed and by +5.79% when stretched, so d ln m/d ln V is 2.99.", "The remaining notes are on the crystal's structure and ground state.", "The magnetic order is undecided, since the lowest states are too close to rank with confidence.", "In its magnetic order, a distortion shifts atoms by up to 0.03 Å, which is averaged out in the structure that is given."]}, "run_times": {"this_property": ["r²SCAN relaxation in a fixed cell, 8 runs (16 atoms, 448 k-points, spin-polarised): from 27 s (2 steps) to 67 s (4 steps) on 16 vCPUs (AMD EPYC), summing to 6.3 min."]}}